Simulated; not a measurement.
{"series": "A molecule parts over two of the surface's atoms (the etchant: HX; the proton's relay: none; the surface: bare anatase TiO₂(001); the earlier steps: 3 × HX on one Ti; the atoms to which its halves are drawn: Ti and O)", "what_changes": "the halogen X", "about": "These values are gathered from the members' own records, and the series may have further members that aren't given here. A pair of members is compared in the methods that have both. The methods disagree on it if two put it in opposite orders, each by more than any stated margin, and it's otherwise too close to tell if one is within that margin. Signs are counted likewise. A percentage is null where the mean size is within the margin. Agreement between methods doesn't show that they're right.", "quantities": [{"quantity": "the adsorption energy, in eV", "methods_and_checks": ["Plane-wave PAW DFT on slabs in the DFT code, with no zero-point terms. A learned potential proposed the structures, r²SCAN+rVV10 converged them, and any other method is a single point on those. This sort of step hasn't been checked against measurements. Where 17 saddles from the same search were set against experiments, mostly for small molecules on silicon and metals, r²SCAN+rVV10's energy from the gas was off by 0.38 eV on average (70% of their mean size), and too low in 16. RPBE has no dispersion term, so can put a state that dispersion binds, as it does a large adsorbed molecule, far too high. The methods' agreement is therefore also counted without it."], "members": [{"member": "F", "note": "Its own record lists a doubt.", "HSE06-D3(BJ)": -0.62, "rev-vdW-DF2": -0.57, "RPBE": -0.16, "ωB97M-V": -0.65}, {"member": "Cl", "note": "Its own record lists a doubt. Its path starts after some of the surface's atoms have changed their bonds, whose barrier wasn't calculated.", "HSE06-D3(BJ)": -0.54, "rev-vdW-DF2": -0.35, "RPBE": 0.15}, {"member": "Br", "note": "Its own record lists a doubt. Its path starts after some of the surface's atoms have changed their bonds, whose barrier wasn't calculated. On its path the gas has already split at other atoms by intermediate 2, at -1.07 eV in r²SCAN+rVV10, and the way on to the named cation is uphill. In its path's product the new halogen lies nearer to a second cation, Ti96.", "HSE06-D3(BJ)": -0.66, "rev-vdW-DF2": -0.52, "RPBE": -0.08, "ωB97M-V": -0.6}]}]}